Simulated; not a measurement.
{"formula": "Sc6Pd5Pt", "space_group": "Immm", "property": "Bader charges", "method": {"name": "r²SCAN, with Bader's analysis of the density", "program": "our DFT code", "known_error": "In our tests on over 100 crystals, our DFT code's and VASP's mean charges of an element differed by 0.01 e in the median, and by about 0.3 e at most, in perchlorates, where our DFT code's match a calculation with all the electrons."}, "notes": ["Sites are numbered by element in the order of the structure's list, and are given only where an element's atoms differ by 0.05 e or more.", "A Bader charge is not an oxidation state: in a salt it's usually smaller, and in an alloy it also counts how the atoms share the space.", "Our own script averages the atoms' charges, and gives any maximum of the density on a bond between two like atoms of a non-metal or metalloid to those atoms.", "Electrons between the atoms, as in an electride, count as an atom's unless the density has a maximum there.", "The values leave out spin–orbit coupling."], "values": {"mean_charges_e": {"Sc": 1.62, "Pd": -1.54, "Pt": -2.01}, "charges_of_unlike_sites_e": {"Pd1": -1.5, "Pd2": -1.58, "Pd3": -1.51}, "mean_basin_volumes_Å3": {"Sc": 10.7, "Pd": 24.4, "Pt": 27.4}}, "structure": {"cell": {"a": 4.653, "b": 6.587, "c": 13.963}, "sites": [["Sc", "4g", 0, 0.2523, 0], ["Sc", "8l", 0, 0.2489, 0.3344], ["Pd", "2b", 0, 0.5, 0.5], ["Pd", "4i", 0, 0, 0.1665], ["Pd", "4j", 0.5, 0, 0.3315], ["Pt", "2c", 0.5, 0.5, 0]], "relaxed_in": "r²SCAN", "starting_structure": "a calculated one from the Alexandria database"}, "ground_state": {"method": "r²SCAN", "program": "our DFT code", "energy_above_hull_meV_per_atom": 0, "magnetic_order": "none"}, "run_times": {"this_property": ["Our DFT code, r²SCAN single point with Bader charges (12 atoms, 432 k-points): 16 s on 16 vCPUs (AMD EPYC)."]}}